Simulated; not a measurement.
{"formula": "NiTi2S4", "space_group": "Fd-3m", "property": "optical response and colour of a metal", "method": {"name": "r²SCAN", "program": "dft", "known_error": "In our tests on 21 metals, its reflectance near 633 nm missed the measured one by 4 percentage points in the median, but by 19 to 28 in copper, TiN and AuAl₂, and in an earlier test by 38 in VN."}, "notes": ["The spectrum is that of independent particles, without local fields or spin–orbit coupling. The free electrons' damping isn't calculated, but taken as 0.1 eV. The transitions between bands are smeared by 0.1 eV, and their lifetimes, which would smooth peaks and dips, are left out.", "A reflectance is a flat surface's at normal incidence, and the colour is that of its mirror reflection in daylight. They and ε are means over polarisations. The film is free-standing and has that mean ε, and the sunlight is AM1.5G. The sphere is far smaller than the wavelength, and a value for a range is a mean over photon energy. The dip is the lowest clear local minimum from 390 to 750 nm, and its place is only rough."], "caution": "Some of these results are doubtful; see the notes after them.", "values": {"unscreened_plasma_energy_of_free_electrons_eV": null, "lowest_plasmon_eV": null, "interband_onset_eV": null, "reflectance_percent": {"450 nm": 38, "550 nm": 32, "633 nm": 50, "650 nm": 54}, "permittivity_at_633_nm": {"ε1": -3.4, "ε2": 8.1}, "dip_in_reflectance": {"wavelength_nm": 410, "reflectance_percent": 24}, "interband_ε2": {"0.5 eV": 40, "0.75 eV": 47, "1 eV": 27, "1.25 eV": 28, "1.5 eV": 17, "2 eV": 7.2, "3 eV": 5.1, "5 eV": 5.2}, "plasmonic_quality_−ε1/ε2_at_633_nm": 0.41, "colour_CIELAB": {"L*": 66, "a*": 7, "b*": -1, "C*": 8}, "sunlight_absorbed_by_an_opaque_piece_percent": 51, "daylight_through_a_10_nm_film_percent": 47, "absorption_of_a_small_sphere_in_water_um2_per_um3": {"400 to 700 nm": 23, "700 to 1350 nm": 6.9}, "mean_interband_ε2_from_800_to_2500_nm": 32}, "structure": {"origin_choice": 2, "cell": {"a": 9.857}, "sites": [["Ni", "8a", 0.125, 0.125, 0.125], ["Ti", "16d", 0.5, 0.5, 0.5], ["S", "32e", 0.2522, 0.2522, 0.2522]], "relaxed_in": "r²SCAN", "starting_structure": "a calculated one from the Alexandria database"}, "ground_state": {"method": "r²SCAN", "program": "dft", "energy_above_hull_meV_per_atom": 0, "magnetic_order": "none"}, "notes_on_the_results": {"notes": ["In this method it is a semimetal, whose few free carriers depend on how the Fermi level is smeared. Their plasma energy comes out about 1.2 eV, which is too rough to count as a value, and the plasmon gets none either.", "Up to 8 eV, the mean ε₂ of the transitions between bands has local peaks of 10 at 2.6 eV, 9.6 at 3.7 eV, 9.3 at 5.5 eV and 7.8 at 6.7 eV. It is already over 1 at 0.3 eV, the lowest energy that is looked at, so no onset is given.", "Between 0.5 and 5 eV, a small sphere of it in water absorbs with its most prominent peak at 4.35 eV, where its cross-section for each volume is 63 μm² per μm³ and ε is −0.21 + 5.4i. The sphere's plasmon needs ε₁ near −3.5 and a small ε₂."]}, "run_times": {"this_property": ["r²SCAN single point with independent-particle optics (14 atoms, 7×7×7 k-mesh, 168 bands, k·p interpolation between the k-points): 76 s on 4 vCPUs (Intel Xeon)."]}}